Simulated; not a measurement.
{"formula": "In3O4F", "space_group": "Cc", "property": "electric field gradients and quadrupole couplings", "method": {"name": "r²SCAN", "program": "dft", "known_error": "In our tests on 74 crystals, 83 quadrupole couplings of various elements lay typically 10% from the measured ones, and within 25% four times in five, though small ones can be far off."}, "notes": ["The gradients are for atoms at rest. Vzz is the tensor's principal value of largest size. A coupling is the size of eQVzz/h, for the isotope's tabulated quadrupole moment Q (Stone, IAEA, INDC(NDS)-0833, 2021). A site's number counts its element's sites in the structure's order.", "Spin–orbit coupling is left out, which can move the gradients at and beside In. In our tests it moved some heavy elements' by next to nothing, and Bi's in Bi₂Se₃ by over half.", "The remaining notes are on the crystal's structure and ground state.", "The gap of an oxide of Zn, Cd, In or tetravalent Sn in r²SCAN is often half the real one."], "caution": "Some of these results are doubtful; see the notes after them.", "structure": {"cell": {"a": 11.121, "b": 5.526, "c": 7.474, "beta": 110.4}, "sites": [["In", "4a", 0, 0.004, 0], ["In", "4a", 0.1108, 0.4925, 0.2129], ["In", "4a", 0.3568, 0.0183, 0.2698], ["O", "4a", 0.0608, 0.3426, 0.4391], ["O", "4a", 0.1789, 0.1661, 0.1466], ["O", "4a", 0.4058, 0.1678, 0.5511], ["O", "4a", 0.4883, 0.3032, 0.2424], ["F", "4a", 0.298, 0.3435, 0.8416]], "relaxed_in": "r²SCAN", "starting_structure": "a calculated one from the Alexandria database"}, "values": {"sites": {"In1": {"Vzz_1e21_V_per_m2": 6.74, "asymmetry": 0.97, "Vzz_axis": "at 17° to its shortest bond (to O)", "isotope": "115In", "quadrupole_coupling_size_MHz": 126, "highest_NQR_line_MHz": 19.3}, "In2": {"Vzz_1e21_V_per_m2": 14.2, "asymmetry": 0.22, "Vzz_axis": "towards a neighbouring F", "isotope": "115In", "quadrupole_coupling_size_MHz": 265, "highest_NQR_line_MHz": 44.0}, "In3": {"Vzz_1e21_V_per_m2": 12.0, "asymmetry": 0.24, "Vzz_axis": "towards a neighbouring F", "isotope": "115In", "quadrupole_coupling_size_MHz": 225, "highest_NQR_line_MHz": 37.2}, "O1": {"Vzz_1e21_V_per_m2": -4.78, "asymmetry": 0.56, "isotope": "17O", "quadrupole_coupling_size_MHz": 2.96, "highest_NQR_line_MHz": 0.841}, "O2": {"Vzz_1e21_V_per_m2": -8.72, "asymmetry": 0.52, "isotope": "17O", "quadrupole_coupling_size_MHz": 5.4, "highest_NQR_line_MHz": 1.55}, "O3": {"Vzz_1e21_V_per_m2": -5.39, "asymmetry": 0.69, "isotope": "17O", "quadrupole_coupling_size_MHz": 3.34, "highest_NQR_line_MHz": 0.93}, "O4": {"Vzz_1e21_V_per_m2": -4.06, "asymmetry": 0.27, "isotope": "17O", "quadrupole_coupling_size_MHz": 2.51, "highest_NQR_line_MHz": 0.743}, "F": {"Vzz_1e21_V_per_m2": -7.99, "asymmetry": 0.67}}}, "ground_state": {"method": "r²SCAN", "program": "dft", "energy_above_hull_meV_per_atom": 84, "magnetic_order": "none"}, "notes_on_the_results": {"notes": ["By Löwdin's projections, In1's p orbital along the axis of Vzz holds 0.35 electrons, and the two across it 0.38 each on average; In2's p orbital along the axis of Vzz holds 0.33 electrons, and the two across it 0.38 each on average; In3's p orbital along the axis of Vzz holds 0.34 electrons, and the two across it 0.39 each on average. These counts move charge from anions to cations, so they compare only between sites with like neighbours, and to about 0.03 electron. In our tests an imbalance of under 0.2 electron followed the gradient poorly.", "Where the asymmetry is near 1, Vzz's sign and axis say little."]}, "run_times": {"this_property": ["r²SCAN single point with electric field gradients (16 atoms, 200 k-points): 13 s on 16 vCPUs (AMD EPYC).", "r²SCAN single point (16 atoms, 200 k-points): 15 s on 16 vCPUs (AMD EPYC).", "Together these used 7.5 vCPU-minutes."]}}